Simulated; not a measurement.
{"formula": "Pb2BiAlS5", "space_group": "Cmc2_1", "property": "Bader charges", "method": {"name": "r²SCAN, with Bader's analysis of the density", "program": "our DFT code", "known_error": "In our tests on over 100 crystals, our DFT code's and VASP's mean charges of an element differed by 0.01 e in the median, and by about 0.3 e at most, in perchlorates, where our DFT code's match a calculation with all the electrons."}, "notes": ["Sites are numbered by element in the order of the structure's list, and are given only where an element's atoms differ by 0.05 e or more.", "A Bader charge is not an oxidation state: in a salt it's usually smaller, and in an alloy it also counts how the atoms share the space.", "Our own script averages the atoms' charges, and gives any maximum of the density on a bond between two like atoms of a non-metal or metalloid to those atoms.", "The values leave out spin–orbit coupling.", "The remaining notes are on the crystal's structure and ground state.", "Without spin–orbit coupling, the gap in r²SCAN of a compound of Pb, Bi or Po can be far wider than the real one, as it is in PbTe and Bi₂Te₃.", "With spin–orbit coupling a gap in r²SCAN is usually too narrow, so it needn't be nearer the real one than the gap without."], "values": {"mean_charges_e": {"Pb": 1.12, "Bi": 1.35, "Al": 2.33, "S": -1.19}, "charges_of_unlike_sites_e": {"S1": -1.45, "S2": -0.98, "S3": -1.25, "S4": -0.98, "S5": -1.27}, "mean_basin_volumes_Å3": {"Pb": 24.3, "Bi": 21.9, "Al": 5.3, "S": 29.0}}, "structure": {"cell": {"a": 3.933, "b": 17.756, "c": 12.632}, "sites": [["Pb", "4a", 0, 0.1208, 0], ["Pb", "4a", 0, 0.1229, 0.347], ["Bi", "4a", 0, 0.2008, 0.642], ["Al", "4a", 0, 0.4513, 0.2542], ["S", "4a", 0, 0.0276, 0.6594], ["S", "4a", 0, 0.2877, 0.989], ["S", "4a", 0, 0.3283, 0.3022], ["S", "4a", 0, 0.35, 0.6601], ["S", "4a", 0, 0.4856, 0.9056]], "relaxed_in": "r²SCAN", "starting_structure": "a calculated one from the Alexandria database"}, "ground_state": {"method": "r²SCAN", "program": "our DFT code", "energy_above_hull_meV_per_atom": 16, "magnetic_order": "none"}, "run_times": {"this_property": ["Our DFT code, r²SCAN single point with Bader charges (18 atoms, 120 k-points): 17 s on 16 vCPUs (Intel Xeon)."]}}